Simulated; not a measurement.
{"series": "The ions of ZrCl₄₋ₙ(NH2)ₙ, in the gas", "what_changes": "the number of Cl ligands that NH2 replaces, n", "about": "These values are gathered from the members' own records, and the series may have further members that aren't given here. A pair of members is compared in the methods that have both. The methods disagree on it if two put it in opposite orders, each by more than any stated margin, and it's otherwise too close to tell if one is within that margin. Signs are counted likewise. A percentage is null where the mean size is within the margin. Agreement between methods doesn't show that they're right.", "quantities": [{"quantity": "the vertical ionisation energy, in eV", "methods_and_checks": ["Single points in PySCF, in a triple-zeta basis with diffuse functions (quadruple zeta for CCSD(T)), on ωB97X-D3(BJ) structures, with a shared spin–orbit shift and, unless the value is vertical, zero-point energy. A member may never have been made. The check that follows covers only the members that are marked as within it. On 24 measured vertical ionisation energies of transition metals' compounds (d⁰ and d¹⁰ halides and oxides, metallocenes and two carbonyls), ωB97M-V is off by a mean of 0.22 eV (2.3%), which passes the limit of 5% that was set beforehand, as do its trends."], "members": [{"member": "ZrCl4", "note": "It's within the check.", "ωB97M-V": 11.99, "PBE0-D3(BJ)": 11.48, "r²SCAN-D4": 11.17, "B2GP-PLYP-D3(BJ)": 11.8, "CCSD(T)": 12.01}, {"member": "ZrCl3(NH2)", "ωB97M-V": 10.49, "PBE0-D3(BJ)": 10.22, "r²SCAN-D4": 10.02, "B2GP-PLYP-D3(BJ)": 10.43, "CCSD(T)": 10.51}, {"member": "ZrCl2(NH2)2", "ωB97M-V": 9.93, "PBE0-D3(BJ)": 9.68, "r²SCAN-D4": 9.45, "B2GP-PLYP-D3(BJ)": 9.86, "CCSD(T)": 9.95}, {"member": "ZrCl(NH2)3", "ωB97M-V": 9.64, "PBE0-D3(BJ)": 9.14, "r²SCAN-D4": 8.85, "B2GP-PLYP-D3(BJ)": 9.59, "CCSD(T)": 9.67}, {"member": "Zr(NH2)4", "ωB97M-V": 8.99, "PBE0-D3(BJ)": 8.48, "r²SCAN-D4": 8.14, "B2GP-PLYP-D3(BJ)": 8.85, "CCSD(T)": 8.99}], "agreement": {"margin": 0.05, "all methods": {"on_each_member's_sign": {"agree": 5, "disagree": 0}, "on_each_pair's_order": {"agree": 10, "disagree": 0}}, "PBE0-D3(BJ) against ωB97M-V": {"on_each_member's_sign": {"agree": 5, "disagree": 0}, "on_each_pair's_order": {"agree": 10, "disagree": 0}, "mean_difference": -0.408, "mean_absolute_difference_as_percent_of_the_mean_size": 4.0, "mean_absolute_difference_in_changes_between_members_as_percent_of_their_mean_size": 11.1}, "r²SCAN-D4 against ωB97M-V": {"on_each_member's_sign": {"agree": 5, "disagree": 0}, "on_each_pair's_order": {"agree": 10, "disagree": 0}, "mean_difference": -0.682, "mean_absolute_difference_as_percent_of_the_mean_size": 6.7, "mean_absolute_difference_in_changes_between_members_as_percent_of_their_mean_size": 16.1}, "B2GP-PLYP-D3(BJ) against ωB97M-V": {"on_each_member's_sign": {"agree": 5, "disagree": 0}, "on_each_pair's_order": {"agree": 10, "disagree": 0}, "mean_difference": -0.102, "mean_absolute_difference_as_percent_of_the_mean_size": 1.0, "mean_absolute_difference_in_changes_between_members_as_percent_of_their_mean_size": 5.3}, "CCSD(T) against ωB97M-V": {"on_each_member's_sign": {"agree": 5, "disagree": 0}, "on_each_pair's_order": {"agree": 10, "disagree": 0}, "mean_difference": 0.018, "mean_absolute_difference_as_percent_of_the_mean_size": 0.2, "mean_absolute_difference_in_changes_between_members_as_percent_of_their_mean_size": 0.9}}}, {"quantity": "the adiabatic ionisation energy, in eV", "methods_and_checks": ["Single points in PySCF, in a triple-zeta basis with diffuse functions (quadruple zeta for CCSD(T)), on ωB97X-D3(BJ) structures, with a shared spin–orbit shift and, unless the value is vertical, zero-point energy. A member may never have been made. Each ion has the lowest form that any start reached. Other isomers weren't searched for, and may lie lower. The check that follows covers only the members that are marked as within it. On 23 measured adiabatic ionisation energies of transition metals' compounds (small oxides, carbonyls, Cp compounds and three monofluorides), ωB97M-V is off by a mean of 0.22 eV (2.9%), which passes the limit of 5% that was set beforehand, as do its trends."], "members": [{"member": "ZrCl4", "ωB97M-V": 11.3, "PBE0-D3(BJ)": 11.11, "r²SCAN-D4": 11.08, "B2GP-PLYP-D3(BJ)": 11.29, "CCSD(T)": 11.4}, {"member": "ZrCl3(NH2)", "ωB97M-V": 9.77, "PBE0-D3(BJ)": 9.63, "r²SCAN-D4": 9.55, "B2GP-PLYP-D3(BJ)": 9.72, "CCSD(T)": 9.79}, {"member": "ZrCl2(NH2)2", "ωB97M-V": 9.18, "PBE0-D3(BJ)": 8.91, "r²SCAN-D4": 8.78, "B2GP-PLYP-D3(BJ)": 9.12, "CCSD(T)": 9.19}, {"member": "ZrCl(NH2)3", "ωB97M-V": 8.68, "PBE0-D3(BJ)": 8.47, "r²SCAN-D4": 8.35, "B2GP-PLYP-D3(BJ)": 8.62, "CCSD(T)": 8.7}, {"member": "Zr(NH2)4", "ωB97M-V": 8.14, "PBE0-D3(BJ)": 7.91, "r²SCAN-D4": 7.78, "B2GP-PLYP-D3(BJ)": 8.09, "CCSD(T)": 8.17}], "agreement": {"margin": 0.05, "all methods": {"on_each_member's_sign": {"agree": 5, "disagree": 0}, "on_each_pair's_order": {"agree": 10, "disagree": 0}}, "PBE0-D3(BJ) against ωB97M-V": {"on_each_member's_sign": {"agree": 5, "disagree": 0}, "on_each_pair's_order": {"agree": 10, "disagree": 0}, "mean_difference": -0.208, "mean_absolute_difference_as_percent_of_the_mean_size": 2.2, "mean_absolute_difference_in_changes_between_members_as_percent_of_their_mean_size": 4.0}, "r²SCAN-D4 against ωB97M-V": {"on_each_member's_sign": {"agree": 5, "disagree": 0}, "on_each_pair's_order": {"agree": 10, "disagree": 0}, "mean_difference": -0.306, "mean_absolute_difference_as_percent_of_the_mean_size": 3.3, "mean_absolute_difference_in_changes_between_members_as_percent_of_their_mean_size": 6.7}, "B2GP-PLYP-D3(BJ) against ωB97M-V": {"on_each_member's_sign": {"agree": 5, "disagree": 0}, "on_each_pair's_order": {"agree": 10, "disagree": 0}, "mean_difference": -0.046, "mean_absolute_difference_as_percent_of_the_mean_size": 0.5, "mean_absolute_difference_in_changes_between_members_as_percent_of_their_mean_size": 1.5}, "CCSD(T) against ωB97M-V": {"on_each_member's_sign": {"agree": 5, "disagree": 0}, "on_each_pair's_order": {"agree": 10, "disagree": 0}, "mean_difference": 0.036, "mean_absolute_difference_as_percent_of_the_mean_size": 0.4, "mean_absolute_difference_in_changes_between_members_as_percent_of_their_mean_size": 2.6}}}, {"quantity": "the adiabatic electron affinity, in eV", "methods_and_checks": ["Single points in PySCF, in a triple-zeta basis with diffuse functions (quadruple zeta for CCSD(T)), on ωB97X-D3(BJ) structures, with a shared spin–orbit shift and, unless the value is vertical, zero-point energy. A member may never have been made. Each ion has the lowest form that any start reached. Other isomers weren't searched for, and may lie lower. The check that follows covers only the members that are marked as within it. On 36 measured adiabatic electron affinities of transition metals' compounds (mostly oxides and carbonyls, with only two halides), ωB97M-V is off by a mean of 0.20 eV (9.8%), which passes the limit of 12% that was set beforehand, as do its trends."], "members": [{"member": "ZrCl4", "ωB97M-V": 1.69, "PBE0-D3(BJ)": 1.58, "r²SCAN-D4": 1.51, "B2GP-PLYP-D3(BJ)": 1.53, "CCSD(T)": 1.57}, {"member": "ZrCl3(NH2)", "ωB97M-V": 1.1, "PBE0-D3(BJ)": 1.02, "r²SCAN-D4": 0.97, "B2GP-PLYP-D3(BJ)": 0.96, "CCSD(T)": 1.01}, {"member": "ZrCl2(NH2)2", "ωB97M-V": 0.52, "PBE0-D3(BJ)": 0.46, "r²SCAN-D4": 0.44, "B2GP-PLYP-D3(BJ)": 0.41, "CCSD(T)": 0.48}, {"member": "ZrCl(NH2)3", "note": "In ωB97M-V the anion lies above the neutral and a free electron, so it's at best metastable.", "ωB97M-V": -0.09, "PBE0-D3(BJ)": -0.16, "r²SCAN-D4": -0.11, "B2GP-PLYP-D3(BJ)": -0.15, "CCSD(T)": -0.06}, {"member": "Zr(NH2)4", "note": "No form of Zr(NH2)4⁻ was found that holds its electron and lies less than 1 eV above Zr(NH2)4, in ωB97X-D3(BJ) and without zero-point energy."}], "agreement": {"margin": 0.05, "all methods": {"on_each_member's_sign": {"agree": 4, "disagree": 0}, "on_each_pair's_order": {"agree": 6, "disagree": 0}}, "PBE0-D3(BJ) against ωB97M-V": {"on_each_member's_sign": {"agree": 4, "disagree": 0}, "on_each_pair's_order": {"agree": 6, "disagree": 0}, "mean_difference": -0.08, "mean_absolute_difference_as_percent_of_the_mean_size": 9.4, "mean_absolute_difference_in_changes_between_members_as_percent_of_their_mean_size": 2.7}, "r²SCAN-D4 against ωB97M-V": {"on_each_member's_sign": {"agree": 4, "disagree": 0}, "on_each_pair's_order": {"agree": 6, "disagree": 0}, "mean_difference": -0.103, "mean_absolute_difference_as_percent_of_the_mean_size": 12.1, "mean_absolute_difference_in_changes_between_members_as_percent_of_their_mean_size": 9.0}, "B2GP-PLYP-D3(BJ) against ωB97M-V": {"on_each_member's_sign": {"agree": 4, "disagree": 0}, "on_each_pair's_order": {"agree": 6, "disagree": 0}, "mean_difference": -0.118, "mean_absolute_difference_as_percent_of_the_mean_size": 13.8, "mean_absolute_difference_in_changes_between_members_as_percent_of_their_mean_size": 5.6}, "CCSD(T) against ωB97M-V": {"on_each_member's_sign": {"agree": 4, "disagree": 0}, "on_each_pair's_order": {"agree": 6, "disagree": 0}, "mean_difference": -0.055, "mean_absolute_difference_as_percent_of_the_mean_size": 8.2, "mean_absolute_difference_in_changes_between_members_as_percent_of_their_mean_size": 8.4}}}, {"quantity": "the peak of the total cross section for ionisation by electrons, in Å²", "methods_and_checks": ["The binary-encounter-Bethe (BEB) model, on PySCF's Hartree–Fock orbitals with its threshold moved to DFT's ionisation energy, or on G₀W₀'s levels from ωB97X-D3(BJ). Both have core potentials beyond Ne. On 1 measured peak cross section of a transition metal's compound, BEB on Hartree–Fock's levels is off by 0.30 Å² (2.0%), but that is too few to judge."], "members": [{"member": "ZrCl4", "BEB on Hartree–Fock's levels": 15.4, "BEB on G₀W₀'s levels": 17.3}, {"member": "ZrCl3(NH2)", "BEB on Hartree–Fock's levels": 15.1, "BEB on G₀W₀'s levels": 17.2}, {"member": "ZrCl2(NH2)2", "BEB on Hartree–Fock's levels": 15.0, "BEB on G₀W₀'s levels": 17.2}, {"member": "ZrCl(NH2)3", "BEB on Hartree–Fock's levels": 14.9, "BEB on G₀W₀'s levels": 17.1}, {"member": "Zr(NH2)4", "BEB on Hartree–Fock's levels": 15.2, "BEB on G₀W₀'s levels": 17.2}], "agreement": {"BEB on G₀W₀'s levels against BEB on Hartree–Fock's levels": {"on_each_member's_sign": {"agree": 5, "disagree": 0}, "on_each_pair's_order": {"agree": 7, "disagree": 0, "too_close_to_tell": 3}, "mean_difference": 2.08, "mean_absolute_difference_as_percent_of_the_mean_size": 13.8, "mean_absolute_difference_in_changes_between_members_as_percent_of_their_mean_size": 66.7}}}, {"quantity": "the mean static electronic polarisability, in Å³", "methods_and_checks": ["ωB97M-V without its VV10 term, in PySCF, with all electrons in x2c-TZVPPall and diffuse functions. The polarisability is the electronic part alone, from the dipole in small static fields. The check that follows covers only the members that are marked as within it. On 16 measured polarisabilities (of hydrides, halides, three metallocenes and OsO4), ωB97M-V is off by a mean of 0.31 Å³ (3.6%), which passes the limit of 6% that was set beforehand, as do its trends."], "members": [{"member": "ZrCl4", "ωB97M-V": 14.3}, {"member": "ZrCl3(NH2)", "ωB97M-V": 13.7}, {"member": "ZrCl2(NH2)2", "ωB97M-V": 13.2}, {"member": "ZrCl(NH2)3", "ωB97M-V": 12.7}, {"member": "Zr(NH2)4", "ωB97M-V": 12.3}]}]}